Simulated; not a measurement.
{"formula": "GeO2", "space_group": "Pbcn", "property": "point defect", "of": {"defect": "Ge vacancy"}, "method": {"name": "HSE06 supercell at one k-point, with the atoms held where r²SCAN left them after a search in PBEsol, and corrected for its size", "program": "VASP 6.6.1, with our DFT code for the band gap and the permittivities, and pydefect 0.10.1 for the correction", "known_error": "This sort of defect wasn't checked systematically, but donors' levels deeper than 0.1 eV were 0.3 eV from measured ones on average, and anion vacancies' 0.5 eV; it binds localised holes less deeply than our study in r²SCAN, by up to 2 eV in the widest gaps."}, "notes": ["Charges from +4 to −4 were calculated, in a supercell of 96 atoms whose images lie 10.1 Å apart. There, at one mean-value k-point, away from Γ, VASP relaxed 78 defect structures with PBEsol, and then, with r²SCAN, the best at each charge that the defect held. A relaxation stops, often at its first step in the second functional, once it is predicted to gain under 4 meV more in the first or 8 meV in the second, and that gain is counted. One that runs out of steps may have up to 50 meV left. The size correction (after Kumagai and Oba) uses a static permittivity of 12.0 to 13.7 by axis.", "The remaining notes are on the crystal's structure and ground state.", "The gap in r²SCAN is typically 20 to 30% too narrow, by our tests."], "caution": "Some of these results are doubtful; see the notes after them.", "values": {"stable_charges": null, "transition_levels": null}, "structure": {"cell": {"a": 4.31, "b": 5.326, "c": 4.771}, "sites": [["Ge", "4c", 0, 0.1578, 0.25], ["O", "8d", 0.2319, 0.1133, 0.5794]], "relaxed_in": "r²SCAN", "starting_structure": "a calculated one from the Materials Project"}, "ground_state": {"method": "r²SCAN", "program": "our DFT code", "energy_above_hull_meV_per_atom": 36, "magnetic_order": "none"}, "notes_on_the_results": {"notes": ["VASP then ran HSE06 on nine of the defect's structures and on the perfect cell, with the atoms held. Those are the states that were stable in r²SCAN or might become so, and the hybrid hasn't tested any other charge. The valence-band top is the perfect cell's highest level, moved by r²SCAN's step from its k-point to the true top, and the gap of 4.0 eV is HSE06's by our DFT code.", "Its levels in HSE06 aren't settled, since not every run finished soundly.", "Counting from the valence-band top, the study from r²SCAN's energies, in the same gap, has (+3/+1) at 0.74 eV; (+1/0) at 1.61 eV; (0/−1) at 1.82 eV; (−1/−2) at 2.13 eV; (−2/−3) unsettled at 2.21 eV; (−3/−4) at 2.95 eV. That study's energy at a charge of −3 isn't plain r²SCAN's, whose self-interaction tends to spread a carrier. The trapped hole's energy is taken from its orbital, as calculated in the same structure without that carrier. Not all of that study's levels are settled.", "These further numbers aren't settled. By HSE06's own states, at +3, +2, +1, 0, −1, −3 and −4, (+3/+1) lies 0.63 eV above the valence-band top, (+1/0) lies 1.23 eV above the valence-band top, (0/−3) lies 1.77 eV below the conduction-band bottom and (−3/−4) lies 1.43 eV below the conduction-band bottom.", "The remaining notes are on the crystal's structure and ground state.", "The crystal lies 36 meV per atom above another structure of this formula, one from the Materials Project in space group P4_2/mnm."]}, "run_times": {"this_property": ["Our DFT code, r²SCAN single point (12 atoms, 96 k-points): 5 s on 4 vCPUs (AMD EPYC).", "Our DFT code, HSE06 single point (12 atoms, 108 k-points): 21 s on 16 vCPUs (AMD EPYC).", "Our DFT code, r²SCAN single point with band energies (12 atoms, 216 k-points, bands at 4 k-points): 8 s on 4 vCPUs (AMD EPYC).", "Our DFT code, r²SCAN DFPT Γ-point phonons, permittivity and Born charges with their ground state (12 atoms, 150 k-points, further k-points of its own for the field's response): 25 s on 16 vCPUs (AMD EPYC).", "pydefect, finite-size charge corrections, 90 runs: 2 to 5 s each on 4 vCPUs, summing to 3.8 min.", "Its runs, timed or not, include those on the perfect crystal, and the semilocal search for the defect's structures."]}}